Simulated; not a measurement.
{"formula": "ZrSiO4", "space_group": "I4_1/amd", "property": "the elastic constants, and the bulk, shear and Young's moduli", "method": {"name": "small strains, starting from the crystal as relaxed in vdW-DF2", "program": "VASP 6.6.1", "run_in": "vdW-DF2", "as_run": ["VASP strained the relaxed crystal, in vdW-DF2."], "in_general": "The cell is strained slightly along each independent direction, its atoms are relaxed, and the elastic constants are read from the stresses, in the ground state's own method and magnetic order. The moduli are Hill's means for a dense polycrystal at 0 K. They say how a perfect crystal gives at first, and nothing of when it yields or breaks. Our DFT code, VASP or ABINIT gives the forces and stresses, and our own scripts fit the constants to them. Outside our DFT code they also relax the atoms, and they correct VASP's stress for its cutoff."}, "notes": ["VASP strained the relaxed crystal, in vdW-DF2."], "values": {"bulk_modulus_in_GPa": 194, "shear_modulus_in_GPa": 96, "Young's_modulus_in_GPa": 246}, "structure": {"origin_choice": 2, "cell": {"a": 6.735, "c": 6.123}, "sites": [["Zr", "4a", 0, 0.75, 0.125], ["Si", "4b", 0, 0.25, 0.375], ["O", "16h", 0, 0.0665, 0.1966]], "relaxed_in": "vdW-DF2", "starting_structure": "a measured one from the Crystallography Open Database"}, "notes_on_the_results": {"notes": ["Elastic constants in GPa (atoms relaxed under strains of about 1%, x along a and y in the plane of a and b): C₁₁ = 363, C₁₂ = 51.4, C₁₃ = 133, C₃₃ = 413, C₄₄ = 98.2, C₆₆ = 46.6.", "A polycrystal, by Hill's mean: bulk modulus 194 GPa, shear modulus 95.6 GPa, Young's modulus 246 GPa, Poisson's ratio 0.29."]}, "run_times": {"this_calculation": ["The learned potential PET-OMat, finite-difference Hessian to precondition DFT's relaxation, 4 runs (12 atoms): 8 s each on 4 vCPUs (AMD EPYC), summing to 32 s.", "VASP, vdW-DF2 relaxation in a fixed cell for the elastic constants, 4 runs (12 atoms, 5×5×5 k-mesh): from 97 s (2 steps) to 2.8 min (3 steps) on 16 vCPUs (Intel Xeon), summing to 9.4 min.", "Together these used 2.5 vCPU-hours."]}}